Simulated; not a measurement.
{"series": "water at one passivated site (at H134, a dangling bond on Si, backed by two O and one Si) in a stack of SiO₂ on Si(001) (model 2), by the passivant", "what_changes": "the passivant", "about": "These values are gathered from the members' own records, and the series may have further members that aren't given here. A pair of members is compared in the methods that have both. The methods disagree on it if two put it in opposite orders, each by more than any stated margin, and it's otherwise too close to tell if one is within that margin. Signs are counted likewise. A percentage is null where the mean size is within the margin. Agreement between methods doesn't show that they're right.", "quantities": [{"quantity": "the barrier from the start, in eV", "methods_and_checks": [{"for": ["Cl", "F"], "about": "Plane-wave PAW DFT, with waves that fade out about a cutoff of 510 eV and end at 561, the one k-point (¼, ¼, ¼) and 0.01 eV of Gaussian smearing. A learned potential proposed each route, and r²SCAN and HSE06 each relaxed its ends and its elastic band, unless a member's note says otherwise. The other hybrids are single points on HSE06's path, and the other functionals on r²SCAN's. Each member has its own lowest route, so the partner atoms can differ, as well as what the series changes. A route has a start and an end. Each is this route's own local minimum, with the reactants or the products side by side, and their lowest form can lie well under it. A site alone was relaxed once from the clean stack's structure, with no search for lower forms. Against 10 measured activation energies of H₂'s reaction with dangling bonds and of the H's loss, with zero-point terms, HSE06 was 0.35 eV off on average (16% of their size). That missed our marks, but beat predicting no change between like cases. The others' mean misses were: HISS 0.36 eV (17%), r²SCAN 0.39 eV (18%). At the Si and Ge of a channel, its barriers counted from H₂ in the gas were on average 0.33 eV too low (21%), and its energies to free an H atom 0.48 eV too high (18%). Some of the measured barriers count from H₂ dissolved in the oxide, which could move that first error by 0.1 eV (6%) either way. Those are all in Si, SiGe, SiC or SiO₂, and no other material's, passivant's or step's energy was checked."}, {"for": ["H"], "about": "Plane-wave PAW DFT, with waves that fade out about a cutoff of 510 eV and end at 561, the one k-point (¼, ¼, ¼) and 0.01 eV of Gaussian smearing. A learned potential proposed each route, and r²SCAN and HSE06 each relaxed its ends and its elastic band, unless a member's note says otherwise. The other hybrids are single points on HSE06's path, and the other functionals on r²SCAN's. Each member has its own lowest route, so the partner atoms can differ, as well as what the series changes. A route has a start and an end. Each is this route's own local minimum, with the reactants or the products side by side, and their lowest form can lie well under it. Against 10 measured activation energies of H₂'s reaction with dangling bonds and of the H's loss, with zero-point terms, HSE06 was 0.35 eV off on average (16% of their size). That missed our marks, but beat predicting no change between like cases. The others' mean misses were: HISS 0.36 eV (17%), r²SCAN 0.39 eV (18%). At the Si and Ge of a channel, its barriers counted from H₂ in the gas were on average 0.33 eV too low (21%), and its energies to free an H atom 0.48 eV too high (18%). Some of the measured barriers count from H₂ dissolved in the oxide, which could move that first error by 0.1 eV (6%) either way. Those are all in Si, SiGe, SiC or SiO₂, and no other material's, passivant's or step's energy was checked."}], "members": [{"member": "Cl", "HSE06": 1.45, "HISS": 1.53, "r²SCAN": 1.43, "r²SCAN+rVV10": 1.42, "RPBE": 1.56}, {"member": "F", "note": "In r²SCAN another route's end, with the products placed otherwise, lies 0.21 eV under this one's, so the barrier from there is that much higher.", "HSE06": 1.42, "HISS": 1.47, "r²SCAN": 1.33, "r²SCAN+rVV10": 1.29, "RPBE": 1.53}, {"member": "H", "note": "In r²SCAN another route's end, with the products placed otherwise, lies 0.94 eV under this one's, so the barrier from there is that much higher.", "HSE06": 1.57, "HISS": 1.69, "r²SCAN": 1.47, "r²SCAN+rVV10": 1.45, "RPBE": 1.57}], "agreement": {"margin": 0.05, "all methods": {"on_each_member's_sign": {"agree": 3, "disagree": 0}, "on_each_pair's_order": {"agree": 0, "disagree": 0, "too_close_to_tell": 3}}, "HISS against HSE06": {"on_each_member's_sign": {"agree": 3, "disagree": 0}, "on_each_pair's_order": {"agree": 2, "disagree": 0, "too_close_to_tell": 1}, "mean_difference": 0.0833, "mean_absolute_difference_as_percent_of_the_mean_size": 5.6, "mean_absolute_difference_in_changes_between_members_as_percent_of_their_mean_size": 46.7}, "r²SCAN against HSE06": {"on_each_member's_sign": {"agree": 3, "disagree": 0}, "on_each_pair's_order": {"agree": 1, "disagree": 0, "too_close_to_tell": 2}, "mean_difference": -0.07, "mean_absolute_difference_as_percent_of_the_mean_size": 4.7, "mean_absolute_difference_in_changes_between_members_as_percent_of_their_mean_size": 53.3}, "r²SCAN+rVV10 against HSE06": {"on_each_member's_sign": {"agree": 3, "disagree": 0}, "on_each_pair's_order": {"agree": 1, "disagree": 0, "too_close_to_tell": 2}, "mean_difference": -0.0933, "mean_absolute_difference_as_percent_of_the_mean_size": 6.3, "mean_absolute_difference_in_changes_between_members_as_percent_of_their_mean_size": 66.7}, "RPBE against HSE06": {"on_each_member's_sign": {"agree": 3, "disagree": 0}, "on_each_pair's_order": {"agree": 0, "disagree": 0, "too_close_to_tell": 3}, "mean_difference": 0.0733, "mean_absolute_difference_as_percent_of_the_mean_size": 5.0, "mean_absolute_difference_in_changes_between_members_as_percent_of_their_mean_size": 73.3}}}, {"quantity": "the reverse barrier, in eV", "methods_and_checks": [{"for": ["Cl", "F"], "about": "Plane-wave PAW DFT, with waves that fade out about a cutoff of 510 eV and end at 561, the one k-point (¼, ¼, ¼) and 0.01 eV of Gaussian smearing. A learned potential proposed each route, and r²SCAN and HSE06 each relaxed its ends and its elastic band, unless a member's note says otherwise. The other hybrids are single points on HSE06's path, and the other functionals on r²SCAN's. Each member has its own lowest route, so the partner atoms can differ, as well as what the series changes. A route has a start and an end. Each is this route's own local minimum, with the reactants or the products side by side, and their lowest form can lie well under it. A site alone was relaxed once from the clean stack's structure, with no search for lower forms. Against 10 measured activation energies of H₂'s reaction with dangling bonds and of the H's loss, with zero-point terms, HSE06 was 0.35 eV off on average (16% of their size). That missed our marks, but beat predicting no change between like cases. The others' mean misses were: HISS 0.36 eV (17%), r²SCAN 0.39 eV (18%). At the Si and Ge of a channel, its barriers counted from H₂ in the gas were on average 0.33 eV too low (21%), and its energies to free an H atom 0.48 eV too high (18%). Some of the measured barriers count from H₂ dissolved in the oxide, which could move that first error by 0.1 eV (6%) either way. Those are all in Si, SiGe, SiC or SiO₂, and no other material's, passivant's or step's energy was checked."}, {"for": ["H"], "about": "Plane-wave PAW DFT, with waves that fade out about a cutoff of 510 eV and end at 561, the one k-point (¼, ¼, ¼) and 0.01 eV of Gaussian smearing. A learned potential proposed each route, and r²SCAN and HSE06 each relaxed its ends and its elastic band, unless a member's note says otherwise. The other hybrids are single points on HSE06's path, and the other functionals on r²SCAN's. Each member has its own lowest route, so the partner atoms can differ, as well as what the series changes. A route has a start and an end. Each is this route's own local minimum, with the reactants or the products side by side, and their lowest form can lie well under it. Against 10 measured activation energies of H₂'s reaction with dangling bonds and of the H's loss, with zero-point terms, HSE06 was 0.35 eV off on average (16% of their size). That missed our marks, but beat predicting no change between like cases. The others' mean misses were: HISS 0.36 eV (17%), r²SCAN 0.39 eV (18%). At the Si and Ge of a channel, its barriers counted from H₂ in the gas were on average 0.33 eV too low (21%), and its energies to free an H atom 0.48 eV too high (18%). Some of the measured barriers count from H₂ dissolved in the oxide, which could move that first error by 0.1 eV (6%) either way. Those are all in Si, SiGe, SiC or SiO₂, and no other material's, passivant's or step's energy was checked."}], "members": [{"member": "Cl", "HSE06": 1.66, "HISS": 1.77, "r²SCAN": 1.65, "r²SCAN+rVV10": 1.63, "RPBE": 1.7}, {"member": "F", "note": "In r²SCAN another route's end, with the products placed otherwise, lies 0.21 eV under this one's, so the barrier from there is that much higher.", "HSE06": 1.01, "HISS": 1.06, "r²SCAN": 0.89, "r²SCAN+rVV10": 0.86, "RPBE": 0.96}, {"member": "H", "note": "In r²SCAN another route's end, with the products placed otherwise, lies 0.94 eV under this one's, so the barrier from there is that much higher.", "HSE06": 1.41, "HISS": 1.59, "r²SCAN": 1.42, "r²SCAN+rVV10": 1.42, "RPBE": 1.23}], "agreement": {"margin": 0.05, "all methods": {"on_each_member's_sign": {"agree": 3, "disagree": 0}, "on_each_pair's_order": {"agree": 3, "disagree": 0}}, "HISS against HSE06": {"on_each_member's_sign": {"agree": 3, "disagree": 0}, "on_each_pair's_order": {"agree": 3, "disagree": 0}, "mean_difference": 0.113, "mean_absolute_difference_as_percent_of_the_mean_size": 8.3, "mean_absolute_difference_in_changes_between_members_as_percent_of_their_mean_size": 20.0}, "r²SCAN against HSE06": {"on_each_member's_sign": {"agree": 3, "disagree": 0}, "on_each_pair's_order": {"agree": 3, "disagree": 0}, "mean_difference": -0.04, "mean_absolute_difference_as_percent_of_the_mean_size": 3.4, "mean_absolute_difference_in_changes_between_members_as_percent_of_their_mean_size": 20.0}, "r²SCAN+rVV10 against HSE06": {"on_each_member's_sign": {"agree": 3, "disagree": 0}, "on_each_pair's_order": {"agree": 3, "disagree": 0}, "mean_difference": -0.0567, "mean_absolute_difference_as_percent_of_the_mean_size": 4.7, "mean_absolute_difference_in_changes_between_members_as_percent_of_their_mean_size": 24.6}, "RPBE against HSE06": {"on_each_member's_sign": {"agree": 3, "disagree": 0}, "on_each_pair's_order": {"agree": 3, "disagree": 0}, "mean_difference": -0.0633, "mean_absolute_difference_as_percent_of_the_mean_size": 6.6, "mean_absolute_difference_in_changes_between_members_as_percent_of_their_mean_size": 33.8}}}, {"quantity": "the reaction energy, in eV", "methods_and_checks": [{"for": ["Cl", "F"], "about": "Plane-wave PAW DFT, with waves that fade out about a cutoff of 510 eV and end at 561, the one k-point (¼, ¼, ¼) and 0.01 eV of Gaussian smearing. A learned potential proposed each route, and r²SCAN and HSE06 each relaxed its ends and its elastic band, unless a member's note says otherwise. The other hybrids are single points on HSE06's path, and the other functionals on r²SCAN's. Each member has its own lowest route, so the partner atoms can differ, as well as what the series changes. A route has a start and an end. Each is this route's own local minimum, with the reactants or the products side by side, and their lowest form can lie well under it. A site alone was relaxed once from the clean stack's structure, with no search for lower forms. Against 10 measured activation energies of H₂'s reaction with dangling bonds and of the H's loss, with zero-point terms, HSE06 was 0.35 eV off on average (16% of their size). That missed our marks, but beat predicting no change between like cases. The others' mean misses were: HISS 0.36 eV (17%), r²SCAN 0.39 eV (18%). At the Si and Ge of a channel, its barriers counted from H₂ in the gas were on average 0.33 eV too low (21%), and its energies to free an H atom 0.48 eV too high (18%). Some of the measured barriers count from H₂ dissolved in the oxide, which could move that first error by 0.1 eV (6%) either way. Those are all in Si, SiGe, SiC or SiO₂, and no other material's, passivant's or step's energy was checked."}, {"for": ["H"], "about": "Plane-wave PAW DFT, with waves that fade out about a cutoff of 510 eV and end at 561, the one k-point (¼, ¼, ¼) and 0.01 eV of Gaussian smearing. A learned potential proposed each route, and r²SCAN and HSE06 each relaxed its ends and its elastic band, unless a member's note says otherwise. The other hybrids are single points on HSE06's path, and the other functionals on r²SCAN's. Each member has its own lowest route, so the partner atoms can differ, as well as what the series changes. A route has a start and an end. Each is this route's own local minimum, with the reactants or the products side by side, and their lowest form can lie well under it. Against 10 measured activation energies of H₂'s reaction with dangling bonds and of the H's loss, with zero-point terms, HSE06 was 0.35 eV off on average (16% of their size). That missed our marks, but beat predicting no change between like cases. The others' mean misses were: HISS 0.36 eV (17%), r²SCAN 0.39 eV (18%). At the Si and Ge of a channel, its barriers counted from H₂ in the gas were on average 0.33 eV too low (21%), and its energies to free an H atom 0.48 eV too high (18%). Some of the measured barriers count from H₂ dissolved in the oxide, which could move that first error by 0.1 eV (6%) either way. Those are all in Si, SiGe, SiC or SiO₂, and no other material's, passivant's or step's energy was checked."}], "members": [{"member": "Cl", "HSE06": -0.21, "HISS": -0.24, "r²SCAN": -0.22, "r²SCAN+rVV10": -0.21, "RPBE": -0.14}, {"member": "F", "note": "In r²SCAN another route's end, with the products placed otherwise, lies 0.21 eV under this one's, so the barrier from there is that much higher.", "HSE06": 0.41, "HISS": 0.41, "r²SCAN": 0.43, "r²SCAN+rVV10": 0.43, "RPBE": 0.57}, {"member": "H", "note": "In r²SCAN another route's end, with the products placed otherwise, lies 0.94 eV under this one's, so the barrier from there is that much higher.", "HSE06": 0.16, "HISS": 0.1, "r²SCAN": 0.05, "r²SCAN+rVV10": 0.03, "RPBE": 0.34}], "agreement": {"margin": 0.05, "all methods": {"on_each_member's_sign": {"agree": 2, "disagree": 0, "too_close_to_tell": 1}, "on_each_pair's_order": {"agree": 3, "disagree": 0}}, "HISS against HSE06": {"on_each_member's_sign": {"agree": 3, "disagree": 0}, "on_each_pair's_order": {"agree": 3, "disagree": 0}, "mean_difference": -0.03, "mean_absolute_difference_as_percent_of_the_mean_size": 11.5, "mean_absolute_difference_in_changes_between_members_as_percent_of_their_mean_size": 9.7}, "r²SCAN against HSE06": {"on_each_member's_sign": {"agree": 2, "disagree": 0, "too_close_to_tell": 1}, "on_each_pair's_order": {"agree": 3, "disagree": 0}, "mean_difference": -0.0333, "mean_absolute_difference_as_percent_of_the_mean_size": 17.9, "mean_absolute_difference_in_changes_between_members_as_percent_of_their_mean_size": 21.0}, "r²SCAN+rVV10 against HSE06": {"on_each_member's_sign": {"agree": 2, "disagree": 0, "too_close_to_tell": 1}, "on_each_pair's_order": {"agree": 3, "disagree": 0}, "mean_difference": -0.0367, "mean_absolute_difference_as_percent_of_the_mean_size": 19.2, "mean_absolute_difference_in_changes_between_members_as_percent_of_their_mean_size": 24.2}, "RPBE against HSE06": {"on_each_member's_sign": {"agree": 3, "disagree": 0}, "on_each_pair's_order": {"agree": 3, "disagree": 0}, "mean_difference": 0.137, "mean_absolute_difference_as_percent_of_the_mean_size": 52.6, "mean_absolute_difference_in_changes_between_members_as_percent_of_their_mean_size": 17.7}}}, {"quantity": "the top's height over the separated reactants, with the site neutral, any molecule in the gas and any carrier at the band edge of Si, in eV", "methods_and_checks": [{"for": ["Cl", "F"], "about": "Plane-wave PAW DFT, with waves that fade out about a cutoff of 510 eV and end at 561, the one k-point (¼, ¼, ¼) and 0.01 eV of Gaussian smearing. A learned potential proposed each route, and r²SCAN and HSE06 each relaxed its ends and its elastic band, unless a member's note says otherwise. The other hybrids are single points on HSE06's path, and the other functionals on r²SCAN's. Each member has its own lowest route, so the partner atoms can differ, as well as what the series changes. A route has a start and an end. Each is this route's own local minimum, with the reactants or the products side by side, and their lowest form can lie well under it. A site alone was relaxed once from the clean stack's structure, with no search for lower forms. Against 10 measured activation energies of H₂'s reaction with dangling bonds and of the H's loss, with zero-point terms, HSE06 was 0.35 eV off on average (16% of their size). That missed our marks, but beat predicting no change between like cases. The others' mean misses were: HISS 0.36 eV (17%), r²SCAN 0.39 eV (18%). At the Si and Ge of a channel, its barriers counted from H₂ in the gas were on average 0.33 eV too low (21%), and its energies to free an H atom 0.48 eV too high (18%). Some of the measured barriers count from H₂ dissolved in the oxide, which could move that first error by 0.1 eV (6%) either way. Those are all in Si, SiGe, SiC or SiO₂, and no other material's, passivant's or step's energy was checked."}, {"for": ["H"], "about": "Plane-wave PAW DFT, with waves that fade out about a cutoff of 510 eV and end at 561, the one k-point (¼, ¼, ¼) and 0.01 eV of Gaussian smearing. A learned potential proposed each route, and r²SCAN and HSE06 each relaxed its ends and its elastic band, unless a member's note says otherwise. The other hybrids are single points on HSE06's path, and the other functionals on r²SCAN's. Each member has its own lowest route, so the partner atoms can differ, as well as what the series changes. A route has a start and an end. Each is this route's own local minimum, with the reactants or the products side by side, and their lowest form can lie well under it. Against 10 measured activation energies of H₂'s reaction with dangling bonds and of the H's loss, with zero-point terms, HSE06 was 0.35 eV off on average (16% of their size). That missed our marks, but beat predicting no change between like cases. The others' mean misses were: HISS 0.36 eV (17%), r²SCAN 0.39 eV (18%). At the Si and Ge of a channel, its barriers counted from H₂ in the gas were on average 0.33 eV too low (21%), and its energies to free an H atom 0.48 eV too high (18%). Some of the measured barriers count from H₂ dissolved in the oxide, which could move that first error by 0.1 eV (6%) either way. Those are all in Si, SiGe, SiC or SiO₂, and no other material's, passivant's or step's energy was checked."}], "members": [{"member": "Cl", "HSE06": 1.43, "HISS": 1.45, "r²SCAN": 1.18, "r²SCAN+rVV10": 0.97, "RPBE": 1.84}, {"member": "F", "note": "In r²SCAN another route's end, with the products placed otherwise, lies 0.21 eV under this one's, so the barrier from there is that much higher.", "HSE06": 1.34, "HISS": 1.36, "r²SCAN": 1.07, "r²SCAN+rVV10": 0.85, "RPBE": 1.68}, {"member": "H", "note": "In r²SCAN another route's end, with the products placed otherwise, lies 0.94 eV under this one's, so the barrier from there is that much higher.", "HSE06": 1.46, "HISS": 1.56, "r²SCAN": 1.21, "r²SCAN+rVV10": 1.01, "RPBE": 1.7}], "agreement": {"margin": 0.05, "all methods": {"on_each_member's_sign": {"agree": 3, "disagree": 0}, "on_each_pair's_order": {"agree": 1, "disagree": 1, "too_close_to_tell": 1}}, "HISS against HSE06": {"on_each_member's_sign": {"agree": 3, "disagree": 0}, "on_each_pair's_order": {"agree": 2, "disagree": 0, "too_close_to_tell": 1}, "mean_difference": 0.0467, "mean_absolute_difference_as_percent_of_the_mean_size": 3.3, "mean_absolute_difference_in_changes_between_members_as_percent_of_their_mean_size": 66.7}, "r²SCAN against HSE06": {"on_each_member's_sign": {"agree": 3, "disagree": 0}, "on_each_pair's_order": {"agree": 2, "disagree": 0, "too_close_to_tell": 1}, "mean_difference": -0.257, "mean_absolute_difference_as_percent_of_the_mean_size": 18.2, "mean_absolute_difference_in_changes_between_members_as_percent_of_their_mean_size": 16.7}, "r²SCAN+rVV10 against HSE06": {"on_each_member's_sign": {"agree": 3, "disagree": 0}, "on_each_pair's_order": {"agree": 2, "disagree": 0, "too_close_to_tell": 1}, "mean_difference": -0.467, "mean_absolute_difference_as_percent_of_the_mean_size": 33.1, "mean_absolute_difference_in_changes_between_members_as_percent_of_their_mean_size": 33.3}, "RPBE against HSE06": {"on_each_member's_sign": {"agree": 3, "disagree": 0}, "on_each_pair's_order": {"agree": 1, "disagree": 0, "too_close_to_tell": 2}, "mean_difference": 0.33, "mean_absolute_difference_as_percent_of_the_mean_size": 23.4, "mean_absolute_difference_in_changes_between_members_as_percent_of_their_mean_size": 141.7}}}]}